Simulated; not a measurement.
{"formula": "Ca3C3Se", "space_group": "P1", "property": "elastic stiffness", "method": {"name": "r²SCAN, from the stresses under strains of about 1% with the atoms relaxed, at 0 K", "program": "dft", "known_error": "In our tests of r²SCAN on semiconductors and insulators without moments, the bulk modulus was typically 6% from the measured one (167 crystals), and the shear modulus 4%, mostly too high (57)."}, "notes": ["The constants are the independent ones, in Voigt's notation, with x along a and y in the plane of a and b.", "The first three moduli are a polycrystal's, as Hill's means of Reuss's and Voigt's bounds, and they give the sound speeds and the Debye temperature. The hydrostatic bulk modulus is a single crystal's, in the limit of zero pressure. The minimum conductivity is Cahill's estimate of what vibrations alone would carry in the same solid fully disordered, at high temperature, and isn't the crystal's.", "An elastically stable crystal can still have unstable vibrations."], "caution": "Some of these results are doubtful; see the notes after them.", "values": {"bulk_modulus_GPa": 57.0, "shear_modulus_GPa": 23.3, "young_modulus_GPa": 61.6, "poisson_ratio": 0.32, "elastically_stable": true, "elastic_constants_GPa": {"C11": 126, "C12": 25.3, "C13": 26.2, "C22": 120, "C23": 61.0, "C33": 105, "C44": 64.8, "C55": 28.1, "C66": 7.6, "C14": 0.4, "C15": -9.7, "C16": -10.8, "C24": -6.9, "C25": -1.6, "C26": -1.2, "C34": 10.6, "C35": -6.8, "C36": -1.5, "C45": 1.1, "C46": -3.3, "C56": -8.7}, "density_g_per_cm3": 3.07, "hydrostatic_bulk_modulus_GPa": 49.9, "bulk_modulus_bounds_GPa": [49.9, 64.0], "shear_modulus_bounds_GPa": [10.7, 36.0], "universal_anisotropy_index": 12, "bulk_over_shear_modulus": 2.44, "young_moduli_along_x_y_z_GPa": [79.8, 80.1, 68.6], "linear_compressibilities_along_x_y_z_per_TPa": [10.1, 3.6, 6.34], "longitudinal_sound_speed_km_per_s": 5.36, "transverse_sound_speed_km_per_s": 2.76, "mean_sound_speed_km_per_s": 3.09, "debye_temperature_K": 350, "minimum_lattice_thermal_conductivity_W_per_m_K": 0.88}, "structure": {"cell": {"a": 3.883, "b": 5.517, "c": 6.851, "alpha": 101.23, "beta": 106.39, "gamma": 108.14}, "sites": [["Ca", "1a", 0, 0, 0], ["Ca", "1a", 0.0215, 0.3741, 0.6708], ["Ca", "1a", 0.5132, 0.6645, 0.3814], ["C", "1a", 0.2139, 0.8382, 0.6595], ["C", "1a", 0.2653, 0.0049, 0.5422], ["C", "1a", 0.3083, 0.1619, 0.42], ["Se", "1a", 0.7444, 0.4644, 0.0339]], "relaxed_in": "r²SCAN", "starting_structure": "a calculated one from the Open Quantum Materials Database"}, "ground_state": {"method": "r²SCAN", "program": "dft", "energy_above_hull_meV_per_atom": 104, "magnetic_order": "none"}, "notes_on_the_results": {"notes": ["The crystal is so anisotropic that its polycrystal's shear modulus, and what follows from that, is only a rough guide.", "The remaining notes are on the crystal's structure and ground state.", "Another structure of this formula, one from OQMD in space group P-6m2, lies 10 meV per atom below the crystal.", "At its size, the gap in r²SCAN is typically 20 to 40% too narrow, by our tests, and can be under half the real one."]}, "run_times": {"this_property": ["r²SCAN relaxation in a fixed cell for the elastic constants, 13 runs (7 atoms, 140 k-points): from 7 s (3 steps) to 41 s (6 steps) on 16 vCPUs, summing to 3.9 min."]}}